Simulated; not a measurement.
{"formula": "ScZrFe2", "space_group": "Fm-3m", "property": "orbital make-up of the electronic states", "method": {"name": "r²SCAN, with Löwdin's projections of the states", "program": "our DFT code", "known_error": "In our tests on 61 crystals, our DFT code and VASP agreed within 0.05 eV on a centre and 1 point on a share nine times in ten, but another choice of orbitals often changes a share by 10 to 60% of itself, and typically moves a centre by 0.1 eV, or by 0.3 for an early metal's d and 0.7 for a metal's p."}, "notes": ["Our DFT code projects the states on free atoms' orbitals, made orthogonal by Löwdin's method, and our own script averages over energy, so counts and shares are approximate.", "A shell's centre is the mean energy of the middle 80% of its filled states, over all its element's atoms, and its marks are the means around their 10% and 90% points. Its count includes its share of the bonds, so a formally empty shell has one too.", "Energies are from the Fermi level, and states are counted down to −12 eV, or −17 for Sc 3d and Zr 4d. A shell may have gaps between its marks, so its centre is a mean and needn't be a level. Weight in a distant band can pull a mark far out, and the centre too.", "Densities of states are of both spins, and are converged to about 5%, except beside narrow peaks and in dips. Those at the Fermi level are averaged over about 0.1 eV, so beside a steep edge they take in its tail.", "The rest of the states lies in shells that aren't named, such as most elements' outer s, or in no orbital, as between the atoms. Most metals' empty p shells aren't projected on, so their neighbours' counts and shares take in part of that weight.", "The d shell of Sc is wide enough to take in part of the neighbours' states, so its weight in the filled states and at the Fermi level can be too high.", "The remaining notes are on the crystal's structure and ground state.", "r²SCAN puts the magnetic metals Cr, Fe and Co too low in energy beside many of their compounds, so one that has been made can seem unstable, most of all where that element is among its competing phases.", "r²SCAN can give a metal moments that are too large, or that the real one lacks, and can choose the wrong order."], "structure": {"cell": {"a": 6.401}, "sites": [["Sc", "4a", 0, 0, 0], ["Zr", "4b", 0.5, 0.5, 0.5], ["Fe", "8c", 0.25, 0.25, 0.25]], "relaxed_in": "r²SCAN", "starting_structure": "a calculated one from the Alexandria database"}, "values": {"filled_shells": {"Sc 3d": {"electrons_per_atom": 1.9, "centre_eV": -1.71, "lower_mark_eV": -3.4, "upper_mark_eV": -0.4}, "Zr 4d": {"electrons_per_atom": 3.3, "centre_eV": -1.85, "lower_mark_eV": -3.5, "upper_mark_eV": -0.5}, "Fe 3d": {"electrons_per_atom": 6.9, "centre_eV": -1.82, "lower_mark_eV": -3.1, "upper_mark_eV": -0.4}}, "states_at_the_fermi_level_per_eV_per_atom": 1.12, "mean_states_per_eV_per_atom_in_ranges_from_the_fermi_level": {"−1.5 to 0 eV": 1.45, "−0.3 to 0 eV": 1.27, "0 to 0.3 eV": 0.92, "0 to 1.5 eV": 0.82}, "shares_at_the_fermi_level_percent": {"Fe 3d": 70, "Zr 4d": 11, "Sc 3d": 9, "the rest": 10}, "states_at_the_fermi_level_per_eV_per_atom_of_its_element": {"Sc 3d": 0.4, "Zr 4d": 0.51, "Fe 3d": 1.57}}, "ground_state": {"method": "r²SCAN", "program": "our DFT code", "energy_above_hull_meV_per_atom": 205, "magnetic_order": "antiferromagnetic"}, "notes_on_the_results": {"notes": ["Within 1.5 eV of the Fermi level the density of states, per eV and atom and averaged over about 0.1 eV, is highest (1.91) at −0.90 eV. It stays above half of that from −1.43 to +0.18 eV. Within 1.5 eV of the Fermi level it is lowest (0.56) at +0.35 eV."]}, "run_times": {"this_property": ["Our DFT code, r²SCAN single point with density of states (8 atoms, 384 k-points, 2,475-point k-mesh for the density of states, spin-polarised): 23 s on 16 vCPUs (Intel Xeon)."]}}